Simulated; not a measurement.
{"formula": "NaNiPS4", "space_group": "I4/mcm", "property": "effective masses", "method": {"name": "r²SCAN without spin–orbit coupling or phonons, as the bare bands' conductivity masses, averaged over each edge's carriers at 300 K", "program": "The DFT code and BoltzTraP2 26.3.1", "known_error": "We have no test on the edges of a gap that may lie between d levels, whose masses depend strongly on the functional."}, "notes": ["A carrier's mass is the harmonic mean over directions.", "The distance to the next band is the least at one k-point, among the states within 0.1 eV of the edge.", "Coordinates of k are in the reciprocal axes of the conventional cell."], "caution": "Some of these results are doubtful; see the notes after them.", "values": {"electron_mass_mₑ": 0.92, "electron_masses_by_direction_mₑ": {"in the ab plane": 1.4, "along c": 0.55}, "electron_density_of_states_mass_mₑ": 2.1, "effective_density_of_conduction_states_at_300_K_per_cm3": 7.5e+19, "conduction_bottom_at": "zone-boundary point k = (0.5, 0.5, 0)", "distance_to_the_next_conduction_band_eV": 0.01, "hole_mass_mₑ": 2.6, "hole_masses_by_direction_mₑ": {"in the ab plane": 3.5, "along c": 1.8}, "hole_density_of_states_mass_mₑ": 2.6, "effective_density_of_valence_states_at_300_K_per_cm3": 1e+20, "valence_top_at": "zone-boundary point k = (0, 0, 1)", "distance_to_the_next_valence_band_eV": 0.22}, "structure": {"cell": {"a": 7.324, "c": 11.822}, "sites": [["Na", "4a", 0, 0, 0.25], ["Ni", "4d", 0, 0.5, 0], ["P", "4b", 0, 0.5, 0.25], ["S", "16l", 0.1474, 0.6474, 0.1346]], "relaxed_in": "r²SCAN", "starting_structure": "a calculated one, made by putting other elements into a structure from the Materials Project or the Crystallography Open Database and relaxing it with the learned potential PET-OMat"}, "ground_state": {"method": "r²SCAN", "program": "dft", "energy_above_hull_meV_per_atom": 15, "magnetic_order": "none"}, "notes_on_the_results": {"notes": ["The gap of these bands, 1.01 eV, is well under HSE06's with spin–orbit coupling, 2.61, but HSE06 can overstate the gaps of such compounds, so either may be the nearer.", "The remaining notes are on the crystal's structure and ground state.", "At its size, the gap in r²SCAN is typically 20 to 40% too narrow, by our tests, and can be under half the real one."]}, "run_times": {"this_property": ["r²SCAN single point with band energies (14 atoms, 32 k-points, bands at 27 k-points): 15 s on 4 vCPUs (Intel Xeon).", "r²SCAN single point with band energies, 4 runs (14 atoms, 32 k-points): from 9 s (bands at 256 k-points) to 26 s (bands at 320 k-points) on 16 vCPUs, summing to 69 s.", "BoltzTraP2, band interpolation and Boltzmann transport (14 atoms, 8 bands, 409 irreducible k-points): 8 s on 4 vCPUs (AMD EPYC).", "Together these used 20 vCPU-minutes."]}}